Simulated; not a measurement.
{"formula": "KNd(SO4)2·H2O", "space_group": "P2_1/c", "property": "point defect", "of": {"defect": "K vacancy"}, "method": {"name": "HSE06 supercell at one k-point, with the atoms held where r²SCAN left them after a search in PBEsol, and corrected for its size", "program": "VASP 6.6.1, with our DFT code for the band gap and the permittivities, and pydefect 0.10.1 for the correction", "known_error": "This sort of defect wasn't checked systematically, but donors' levels deeper than 0.1 eV were 0.3 eV from measured ones on average, and anion vacancies' 0.5 eV; it binds localised holes less deeply than our study in r²SCAN, by up to 2 eV in the widest gaps."}, "notes": ["Charges from +1 to −1 were calculated, in a supercell of 120 atoms whose images lie 10.5 Å apart. There, at one mean-value k-point, away from Γ, VASP relaxed five defect structures with PBEsol, and then, with r²SCAN, the best at each charge that the defect held. A relaxation stops, often at its first step in the second functional, once it is predicted to gain under 4 meV more in the first or 8 meV in the second, and that gain is counted. One that runs out of steps may have up to 50 meV left. The size correction (after Kumagai and Oba) uses a static permittivity of 6.6 to 8.0 by axis.", "The remaining notes are on the crystal's structure and ground state.", "Nd is calculated as trivalent, with its 4f electrons held in the core, so their moment and levels are left out. Its PAW file is pslibrary's, regenerated with an added f projector that was set by agreement with VASP.", "The gap in r²SCAN is usually too narrow, but the 4f levels that are left out, above all Pr's and Tb's, can really lie inside a wide gap, and make the real one narrower still."], "caution": "Some of these results are doubtful; see the notes after them.", "structure": {"cell": {"a": 10.061, "b": 8.497, "c": 10.285, "beta": 118.18}, "sites": [["K", "4e", 0.2149, 0.1845, 0.1907], ["Nd", "4e", 0.2653, 0.6602, 0.0363], ["H", "4e", 0.2734, 0.5147, 0.4254], ["H", "4e", 0.4015, 0.4937, 0.5868], ["S", "4e", 0.0467, 0.6313, 0.1771], ["S", "4e", 0.4822, 0.687, 0.8923], ["O", "4e", 0.0483, 0.746, 0.0688], ["O", "4e", 0.0668, 0.7112, 0.3122], ["O", "4e", 0.0994, 0.049, 0.3868], ["O", "4e", 0.1743, 0.5211, 0.2113], ["O", "4e", 0.3027, 0.5412, 0.5278], ["O", "4e", 0.3329, 0.6082, 0.8333], ["O", "4e", 0.4036, 0.0831, 0.6128], ["O", "4e", 0.4671, 0.6742, 0.2983], ["O", "4e", 0.4755, 0.2634, 0.9555]], "relaxed_in": "r²SCAN", "starting_structure": "a calculated one from the Materials Project"}, "values": {"host_band_gap_eV": 7.53, "stable_charges": [0, -1], "further_charges_may_be_stable": true, "transition_levels": [{"charges": "0/-1", "above_valence_band_eV": null, "below_conduction_band_eV": null}]}, "ground_state": {"method": "r²SCAN", "program": "our DFT code", "energy_above_hull_meV_per_atom": 2, "magnetic_order_without_4f_moments": "none"}, "notes_on_the_results": {"notes": ["VASP then ran HSE06 on two of the defect's structures and on the perfect cell, with the atoms held. Those are the states that were stable in r²SCAN or might become so, and the hybrid hasn't tested any other charge. The valence-band top is the perfect cell's highest level, moved by r²SCAN's step from its k-point to the true top, and the gap of 7.5 eV is HSE06's by our DFT code. The 4f electrons of Nd are held in the core, so any band edge, level or trapping that they would bring is left out.", "As the Fermi level rises through the gap, the defect's charge goes from 0 to −1. (0/−1) isn't settled: at a charge of 0, the study in r²SCAN, with self-interaction taken out, traps its hole, and the hybrid binds it less than that study does, and by under 0.6 eV if at all, on a structure from that study. It isn't known whether the defect can turn positive.", "Counting from the valence-band top, the study from r²SCAN's energies, in the same gap, has (0/−1) at 1.73 eV. That study's energy at a charge of 0 isn't plain r²SCAN's, whose self-interaction tends to spread a carrier. The trapped hole's energy is taken from its orbital, as calculated in the same structure without that carrier.", "At a charge of −1, its 9 nearest O (at first 2.78 to 3.15 Å away) move about 0.05 Å outwards, and its nearest H (at first 2.98 Å away) moves about 0.25 Å inwards.", "With self-interaction taken out, the study in r²SCAN traps a hole 1.73 eV from the valence-band top, at a charge of 0. Methods can differ by half an eV or more on such a carrier, even on one structure.", "These further numbers aren't settled. A state at a charge of 0 isn't counted, since a carrier is bound less than in r²SCAN with its self-interaction taken out. If it is counted, then by HSE06's own states, at 0 and −1, (0/−1) lies 0.53 eV above the valence-band top.", "No starting structure put a second hole into the first one's distortion, so a state with two may lie lower than any here, which would deepen its level or add one.", "HSE06 often makes so wide a gap too narrow, by a few tenths of an eV or, in the widest, by over 2 eV, so levels may lie further from one edge or both than is given, and one just inside the true gap may be missed."]}, "run_times": {"this_property": ["Our DFT code, r²SCAN single point (60 atoms, 16 k-points): 17 s on 16 vCPUs (Intel Xeon).", "Our DFT code, HSE06 single point (60 atoms, 8 k-points): 2.2 min on 32 vCPUs (AMD EPYC).", "Our DFT code, r²SCAN single point with band energies (60 atoms, 36 k-points, bands at 4 k-points): 14 s on 16 vCPUs (AMD EPYC).", "Our DFT code, r²SCAN DFPT Γ-point phonons, permittivity and Born charges with their ground state (60 atoms, 16 k-points): 63 min on 16 vCPUs (AMD EPYC).", "pydefect, finite-size charge corrections, 14 runs: 2 to 9 s each on 4 vCPUs, summing to 52 s.", "Its runs, timed or not, include those on the perfect crystal, and the semilocal search for the defect's structures."]}}